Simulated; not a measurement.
{"series": "adsorption of a growth species, as the face changes (reaction: InCH₃(g) → InCH₃*; crystal: AlAs; cover: none)", "what_changes": "the face", "about": "These values are gathered from the members' own records, and the series may have further members that aren't given here. A pair of members is compared in the methods that have both. The methods disagree on it if two put it in opposite orders, each by more than any stated margin, and it's otherwise too close to tell if one is within that margin. Signs are counted likewise. A percentage is null where the mean size is within the margin. Agreement between methods doesn't show that they're right.", "quantities": [{"quantity": "the adsorption energy, in eV", "methods_and_checks": ["Plane-wave PAW DFT on slabs in VASP 6.6.1, with no zero-point terms. A learned potential proposed the structures, r²SCAN+rVV10 converged them, and any other method is a single point on those. This sort of step hasn't been checked against measurements. Where 17 of our saddles' energies from the gas were set against experiments, mostly for small molecules on silicon and metals, r²SCAN+rVV10 was off by 0.38 eV on average (70% of their mean size), and too low in 16. On the same structures the error was 0.30 eV (55%) in rev-vdW-DF2, 0.28 eV (51%) in RPBE. These checks, and any counts of repeated searches, are from calculations in our DFT code, another code. On our DFT code's structures for 81 cases, VASP's barriers and energies differed from that code's by a mean 0.016 eV in r²SCAN+rVV10 (1.4% of their mean size), by 0.009 eV or less in HSE06-D3(BJ) and RPBE (under 1%), and by 0.031 eV in rev-vdW-DF2 (3%). In the 38 quickest of 64 cases that were repeated whole, r²SCAN+rVV10's values differed by a median 0.013 eV (1%). But three of those searches ended with another path or site, and had values up to fourfold, or 1.5 eV, apart. RPBE has no dispersion term, so can put a state that dispersion binds, as it does a large adsorbed molecule, far too high. The methods' agreement is therefore also counted without it."], "members": [{"member": "(001)-c(4×4)β", "note": "Its own record lists a doubt. It opens a bond of the surface's as it binds.", "r²SCAN+rVV10": -1.99, "HSE06-D3(BJ)": -2.16, "rev-vdW-DF2": -1.58, "RPBE": -0.96}, {"member": "(110)", "r²SCAN+rVV10": -1.97, "HSE06-D3(BJ)": -2.05, "rev-vdW-DF2": -1.7, "RPBE": -1.15}], "agreement": {"margin": 0.03, "all methods but RPBE": {"on_each_member's_sign": {"agree": 2, "disagree": 0}, "on_each_pair's_order": {"agree": 0, "disagree": 1}}, "all methods": {"on_each_member's_sign": {"agree": 2, "disagree": 0}, "on_each_pair's_order": {"agree": 0, "disagree": 1}}, "HSE06-D3(BJ) against r²SCAN+rVV10": {"on_each_member's_sign": {"agree": 2, "disagree": 0}, "on_each_pair's_order": {"agree": 0, "disagree": 0, "too_close_to_tell": 1}, "mean_difference": -0.125, "mean_absolute_difference_as_percent_of_the_mean_size": 6.3, "mean_absolute_difference_in_changes_between_members_as_percent_of_their_mean_size": null}, "rev-vdW-DF2 against r²SCAN+rVV10": {"on_each_member's_sign": {"agree": 2, "disagree": 0}, "on_each_pair's_order": {"agree": 0, "disagree": 0, "too_close_to_tell": 1}, "mean_difference": 0.34, "mean_absolute_difference_as_percent_of_the_mean_size": 17.2, "mean_absolute_difference_in_changes_between_members_as_percent_of_their_mean_size": null}, "RPBE against r²SCAN+rVV10": {"on_each_member's_sign": {"agree": 2, "disagree": 0}, "on_each_pair's_order": {"agree": 0, "disagree": 0, "too_close_to_tell": 1}, "mean_difference": 0.925, "mean_absolute_difference_as_percent_of_the_mean_size": 46.7, "mean_absolute_difference_in_changes_between_members_as_percent_of_their_mean_size": null}}}]}